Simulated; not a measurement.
{"series": "recombinative desorption, as the site's atoms change (reaction: H* + H* → H₂(g); crystal: Si; face: (001)-2×1; cover of the other sites: Cl; site: the two atoms of one dimer)", "what_changes": "the site's atoms", "about": "These values are gathered from the members' own records, and the series may have further members that aren't given here. A pair of members is compared in the methods that have both. The methods disagree on it if two put it in opposite orders, each by more than any stated margin, and it's otherwise too close to tell if one is within that margin. Signs are counted likewise. A percentage is null where the mean size is within the margin. Agreement between methods doesn't show that they're right.", "quantities": [{"quantity": "the barrier from the lowest earlier minimum on the surface to the saddle, in eV", "methods_and_checks": ["Plane-wave PAW DFT on slabs in the DFT code, with no zero-point terms. A learned potential proposed the structures, r²SCAN+rVV10 converged them, and any other method is a single point on those. This sort of step missed our check against measurements. Against 6 measured barriers to the desorption of H₂ from Si, Ge and diamond, and of HCl and HBr from Ge, with zero-point terms added and the lowest of our mechanisms for each, r²SCAN+rVV10 was off by 0.33 eV on average (15% of their mean size), and too high in 4. On the same structures the error was 0.34 eV (15%) in HSE06-D3(BJ), 0.43 eV (19%) in rev-vdW-DF2, 0.49 eV (21%) in RPBE. Of 8 differences over 0.3 eV between those cases, r²SCAN+rVV10 had the right sign in 8, and was off by 0.63 eV (39%) on average. Most of the references rest on desorption peaks with an assumed prefactor, and are uncertain by about 15%. The largest misses, on diamond, are each for one mechanism. RPBE has no dispersion term, so can put a state that dispersion binds, as it does a large adsorbed molecule, far too high. The methods' agreement is therefore also counted without it. A value “on a cluster” is a hybrid's on the slab, corrected to the named method on a cluster that is cut from it, and so isn't independent of that hybrid's."], "members": [{"member": "at the two atoms of one dimer (Ge–H and Ge–H)", "r²SCAN+rVV10": 2.27, "CCSD(T) on a cluster": 2.53, "HSE06-D3(BJ)": 2.29, "rev-vdW-DF2": 2.03, "RPBE": 2.08, "ωB97M-V": 2.59}, {"member": "at the two atoms of one dimer (Si–H and Ge–H)", "note": "Its own record lists a doubt.", "r²SCAN+rVV10": 2.25, "CCSD(T) on a cluster": 2.51, "HSE06-D3(BJ)": 2.25, "rev-vdW-DF2": 2.03, "RPBE": 2.06, "ωB97M-V": 2.5}, {"member": "at the two atoms of one dimer (Si–H and Si–H)", "r²SCAN+rVV10": 2.67, "CCSD(T) on a cluster": 2.86, "HSE06-D3(BJ)": 2.63, "rev-vdW-DF2": 2.5, "RPBE": 2.52, "ωB97M-V on a cluster": 2.85}], "agreement": {"margin": 0.03, "all methods but CCSD(T) on a cluster and RPBE and ωB97M-V on a cluster": {"on_each_member's_sign": {"agree": 3, "disagree": 0}, "on_each_pair's_order": {"agree": 2, "disagree": 0, "too_close_to_tell": 1}}, "all methods": {"on_each_member's_sign": {"agree": 3, "disagree": 0}, "on_each_pair's_order": {"agree": 2, "disagree": 0, "too_close_to_tell": 1}}, "HSE06-D3(BJ) against r²SCAN+rVV10": {"on_each_member's_sign": {"agree": 3, "disagree": 0}, "on_each_pair's_order": {"agree": 2, "disagree": 0, "too_close_to_tell": 1}, "mean_difference": -0.00667, "mean_absolute_difference_as_percent_of_the_mean_size": 0.8, "mean_absolute_difference_in_changes_between_members_as_percent_of_their_mean_size": 14.3}, "rev-vdW-DF2 against r²SCAN+rVV10": {"on_each_member's_sign": {"agree": 3, "disagree": 0}, "on_each_pair's_order": {"agree": 2, "disagree": 0, "too_close_to_tell": 1}, "mean_difference": -0.21, "mean_absolute_difference_as_percent_of_the_mean_size": 8.8, "mean_absolute_difference_in_changes_between_members_as_percent_of_their_mean_size": 16.7}, "ωB97M-V against r²SCAN+rVV10": {"on_each_member's_sign": {"agree": 2, "disagree": 0}, "on_each_pair's_order": {"agree": 0, "disagree": 0, "too_close_to_tell": 1}, "mean_difference": 0.285, "mean_absolute_difference_as_percent_of_the_mean_size": 12.6, "mean_absolute_difference_in_changes_between_members_as_percent_of_their_mean_size": null}, "CCSD(T) on a cluster against r²SCAN+rVV10": {"on_each_member's_sign": {"agree": 3, "disagree": 0}, "on_each_pair's_order": {"agree": 2, "disagree": 0, "too_close_to_tell": 1}, "mean_difference": 0.237, "mean_absolute_difference_as_percent_of_the_mean_size": 9.9, "mean_absolute_difference_in_changes_between_members_as_percent_of_their_mean_size": 16.7}, "RPBE against r²SCAN+rVV10": {"on_each_member's_sign": {"agree": 3, "disagree": 0}, "on_each_pair's_order": {"agree": 2, "disagree": 0, "too_close_to_tell": 1}, "mean_difference": -0.177, "mean_absolute_difference_as_percent_of_the_mean_size": 7.4, "mean_absolute_difference_in_changes_between_members_as_percent_of_their_mean_size": 9.5}}}, {"quantity": "the largest rise on the whole way from the reactants to the products, any desorption included, in eV", "methods_and_checks": ["Plane-wave PAW DFT on slabs in the DFT code, with no zero-point terms. A learned potential proposed the structures, r²SCAN+rVV10 converged them, and any other method is a single point on those. This sort of step missed our check against measurements. Against 6 measured barriers to the desorption of H₂ from Si, Ge and diamond, and of HCl and HBr from Ge, with zero-point terms added and the lowest of our mechanisms for each, r²SCAN+rVV10 was off by 0.33 eV on average (15% of their mean size), and too high in 4. On the same structures the error was 0.34 eV (15%) in HSE06-D3(BJ), 0.43 eV (19%) in rev-vdW-DF2, 0.49 eV (21%) in RPBE. Of 8 differences over 0.3 eV between those cases, r²SCAN+rVV10 had the right sign in 8, and was off by 0.63 eV (39%) on average. Most of the references rest on desorption peaks with an assumed prefactor, and are uncertain by about 15%. The largest misses, on diamond, are each for one mechanism. RPBE has no dispersion term, so can put a state that dispersion binds, as it does a large adsorbed molecule, far too high. The methods' agreement is therefore also counted without it. A value “on a cluster” is a hybrid's on the slab, corrected to the named method on a cluster that is cut from it, and so isn't independent of that hybrid's."], "members": [{"member": "at the two atoms of one dimer (Ge–H and Ge–H)", "r²SCAN+rVV10": 2.27, "CCSD(T) on a cluster": 2.53, "HSE06-D3(BJ)": 2.29, "rev-vdW-DF2": 2.03, "RPBE": 2.08, "ωB97M-V": 2.59}, {"member": "at the two atoms of one dimer (Si–H and Ge–H)", "note": "Its own record lists a doubt.", "r²SCAN+rVV10": 2.25, "CCSD(T) on a cluster": 2.51, "HSE06-D3(BJ)": 2.25, "rev-vdW-DF2": 2.03, "RPBE": 2.06, "ωB97M-V": 2.5}, {"member": "at the two atoms of one dimer (Si–H and Si–H)", "r²SCAN+rVV10": 2.67, "CCSD(T) on a cluster": 2.86, "HSE06-D3(BJ)": 2.63, "rev-vdW-DF2": 2.5, "RPBE": 2.52, "ωB97M-V on a cluster": 2.85}], "agreement": {"margin": 0.03, "all methods but CCSD(T) on a cluster and RPBE and ωB97M-V on a cluster": {"on_each_member's_sign": {"agree": 3, "disagree": 0}, "on_each_pair's_order": {"agree": 2, "disagree": 0, "too_close_to_tell": 1}}, "all methods": {"on_each_member's_sign": {"agree": 3, "disagree": 0}, "on_each_pair's_order": {"agree": 2, "disagree": 0, "too_close_to_tell": 1}}, "HSE06-D3(BJ) against r²SCAN+rVV10": {"on_each_member's_sign": {"agree": 3, "disagree": 0}, "on_each_pair's_order": {"agree": 2, "disagree": 0, "too_close_to_tell": 1}, "mean_difference": -0.00667, "mean_absolute_difference_as_percent_of_the_mean_size": 0.8, "mean_absolute_difference_in_changes_between_members_as_percent_of_their_mean_size": 14.3}, "rev-vdW-DF2 against r²SCAN+rVV10": {"on_each_member's_sign": {"agree": 3, "disagree": 0}, "on_each_pair's_order": {"agree": 2, "disagree": 0, "too_close_to_tell": 1}, "mean_difference": -0.21, "mean_absolute_difference_as_percent_of_the_mean_size": 8.8, "mean_absolute_difference_in_changes_between_members_as_percent_of_their_mean_size": 16.7}, "ωB97M-V against r²SCAN+rVV10": {"on_each_member's_sign": {"agree": 2, "disagree": 0}, "on_each_pair's_order": {"agree": 0, "disagree": 0, "too_close_to_tell": 1}, "mean_difference": 0.285, "mean_absolute_difference_as_percent_of_the_mean_size": 12.6, "mean_absolute_difference_in_changes_between_members_as_percent_of_their_mean_size": null}, "CCSD(T) on a cluster against r²SCAN+rVV10": {"on_each_member's_sign": {"agree": 3, "disagree": 0}, "on_each_pair's_order": {"agree": 2, "disagree": 0, "too_close_to_tell": 1}, "mean_difference": 0.237, "mean_absolute_difference_as_percent_of_the_mean_size": 9.9, "mean_absolute_difference_in_changes_between_members_as_percent_of_their_mean_size": 16.7}, "RPBE against r²SCAN+rVV10": {"on_each_member's_sign": {"agree": 3, "disagree": 0}, "on_each_pair's_order": {"agree": 2, "disagree": 0, "too_close_to_tell": 1}, "mean_difference": -0.177, "mean_absolute_difference_as_percent_of_the_mean_size": 7.4, "mean_absolute_difference_in_changes_between_members_as_percent_of_their_mean_size": 9.5}}}, {"quantity": "the reaction energy, in eV", "methods_and_checks": ["Plane-wave PAW DFT on slabs in the DFT code, with no zero-point terms. A learned potential proposed the structures, r²SCAN+rVV10 converged them, and any other method is a single point on those. This sort of step missed our check against measurements. Against 6 measured barriers to the desorption of H₂ from Si, Ge and diamond, and of HCl and HBr from Ge, with zero-point terms added and the lowest of our mechanisms for each, r²SCAN+rVV10 was off by 0.33 eV on average (15% of their mean size), and too high in 4. On the same structures the error was 0.34 eV (15%) in HSE06-D3(BJ), 0.43 eV (19%) in rev-vdW-DF2, 0.49 eV (21%) in RPBE. Of 8 differences over 0.3 eV between those cases, r²SCAN+rVV10 had the right sign in 8, and was off by 0.63 eV (39%) on average. Most of the references rest on desorption peaks with an assumed prefactor, and are uncertain by about 15%. The largest misses, on diamond, are each for one mechanism. RPBE has no dispersion term, so can put a state that dispersion binds, as it does a large adsorbed molecule, far too high. The methods' agreement is therefore also counted without it. A value “on a cluster” is a hybrid's on the slab, corrected to the named method on a cluster that is cut from it, and so isn't independent of that hybrid's."], "members": [{"member": "at the two atoms of one dimer (Ge–H and Ge–H)", "r²SCAN+rVV10": 1.56, "CCSD(T) on a cluster": 1.63, "HSE06-D3(BJ)": 1.55, "rev-vdW-DF2": 1.18, "RPBE": 1.02, "ωB97M-V": 1.7}, {"member": "at the two atoms of one dimer (Si–H and Ge–H)", "note": "Its own record lists a doubt.", "r²SCAN+rVV10": 1.88, "CCSD(T) on a cluster": 1.95, "HSE06-D3(BJ)": 1.86, "rev-vdW-DF2": 1.54, "RPBE": 1.39, "ωB97M-V": 2.02}, {"member": "at the two atoms of one dimer (Si–H and Si–H)", "r²SCAN+rVV10": 2.28, "CCSD(T) on a cluster": 2.25, "HSE06-D3(BJ)": 2.25, "rev-vdW-DF2": 2.02, "RPBE": 1.88, "ωB97M-V on a cluster": 2.35}], "agreement": {"margin": 0.03, "all methods but CCSD(T) on a cluster and RPBE and ωB97M-V on a cluster": {"on_each_member's_sign": {"agree": 3, "disagree": 0}, "on_each_pair's_order": {"agree": 3, "disagree": 0}}, "all methods": {"on_each_member's_sign": {"agree": 3, "disagree": 0}, "on_each_pair's_order": {"agree": 3, "disagree": 0}}, "HSE06-D3(BJ) against r²SCAN+rVV10": {"on_each_member's_sign": {"agree": 3, "disagree": 0}, "on_each_pair's_order": {"agree": 3, "disagree": 0}, "mean_difference": -0.02, "mean_absolute_difference_as_percent_of_the_mean_size": 1.0, "mean_absolute_difference_in_changes_between_members_as_percent_of_their_mean_size": 2.8}, "rev-vdW-DF2 against r²SCAN+rVV10": {"on_each_member's_sign": {"agree": 3, "disagree": 0}, "on_each_pair's_order": {"agree": 3, "disagree": 0}, "mean_difference": -0.327, "mean_absolute_difference_as_percent_of_the_mean_size": 17.1, "mean_absolute_difference_in_changes_between_members_as_percent_of_their_mean_size": 16.7}, "ωB97M-V against r²SCAN+rVV10": {"on_each_member's_sign": {"agree": 2, "disagree": 0}, "on_each_pair's_order": {"agree": 1, "disagree": 0}, "mean_difference": 0.14, "mean_absolute_difference_as_percent_of_the_mean_size": 8.1, "mean_absolute_difference_in_changes_between_members_as_percent_of_their_mean_size": 0.0}, "CCSD(T) on a cluster against r²SCAN+rVV10": {"on_each_member's_sign": {"agree": 3, "disagree": 0}, "on_each_pair's_order": {"agree": 3, "disagree": 0}, "mean_difference": 0.0367, "mean_absolute_difference_as_percent_of_the_mean_size": 3.0, "mean_absolute_difference_in_changes_between_members_as_percent_of_their_mean_size": 13.9}, "RPBE against r²SCAN+rVV10": {"on_each_member's_sign": {"agree": 3, "disagree": 0}, "on_each_pair's_order": {"agree": 3, "disagree": 0}, "mean_difference": -0.477, "mean_absolute_difference_as_percent_of_the_mean_size": 25.0, "mean_absolute_difference_in_changes_between_members_as_percent_of_their_mean_size": 19.4}}}]}